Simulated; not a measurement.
{"formula": "Ba4Zn3Ga", "space_group": "Pmm2", "property": "relaxed structure and formation energy", "method": {"name": "r²SCAN", "program": "dft", "known_error": "On alloys and other crystals with few anions or none in our tests, it missed measured formation enthalpies by 0.05 eV per atom and volumes by 1.5% on average. Its competing phases and elements may have used one too. Put on one zero, their energies agreed within 0.13 meV per atom in nine of ten, but about one magnetic run in fifty ended in another state."}, "notes": ["A learned potential took the relaxation's first steps, and DFT finished it. No distortion of lower symmetry was looked for, except any that an order of spins or orbitals brings, so the crystal may be unstable against one.", "The hull is built from a list of measured and predicted phases of these elements, in the same method. Most of those were relaxed by a learned potential and then loosely by DFT, which in a few left the potential's cell as it was.", "The states at the Fermi level are averaged over about 0.1 eV.", "A label such as Ba1 counts that element's sites, in the structure's order.", "The formation energy is relative to bcc Ba, hcp Zn and α-Ga.", "Our list of phases has no other structure of this formula, so none was compared."], "structure": {"cell": {"a": 4.619, "b": 5.387, "c": 11.116}, "sites": [["Ba", "1a", 0, 0, 0], ["Ba", "1b", 0, 0.5, 0.4972], ["Ba", "1c", 0.5, 0, 0.3014], ["Ba", "1d", 0.5, 0.5, 0.8001], ["Zn", "1a", 0, 0, 0.6888], ["Zn", "1b", 0, 0.5, 0.1896], ["Zn", "1c", 0.5, 0, 0.6094], ["Ga", "1d", 0.5, 0.5, 0.1086]], "relaxed_in": "r²SCAN", "before_relaxation": {"source": "a calculated one from the Alexandria database", "space_group": "Pmm2", "cell": {"a": 4.659, "b": 5.336, "c": 11.418}, "sites": [["Ba", "1a", 0, 0, 0], ["Ba", "1b", 0, 0.5, 0.4975], ["Ba", "1c", 0.5, 0, 0.2954], ["Ba", "1d", 0.5, 0.5, 0.798], ["Zn", "1a", 0, 0, 0.693], ["Zn", "1b", 0, 0.5, 0.1922], ["Zn", "1c", 0.5, 0, 0.6014], ["Ga", "1d", 0.5, 0.5, 0.1022]]}}, "values": {"formation_energy_eV_per_atom": -0.264, "energy_above_hull_meV_per_atom": 3, "cohesive_energy_eV_per_atom": 2.19, "band_gap_eV": 0.0, "states_at_fermi_level_per_eV_per_atom": 0.65, "unenhanced_sommerfeld_coefficient_mJ_per_K2_per_mol_of_atoms": 1.52, "density_g_per_cm3": 4.89, "volume_Å3_per_atom": 34.57, "magnetic_order": "none", "dimensions_of_bonding": 3, "is_polar": true, "nearest_neighbours_Å": {"Zn–Zn": 2.47, "Zn–Ga": 2.48, "Ba–Zn": 3.42}, "neighbours": {"Ba1": "3 Zn (2 at 3.42 and 1 at 3.46 Å), 4 Ga at 3.75 Å and 6 Ba (2 at 4.07 and 4 at 4.19 Å)", "Ba2": "7 Zn (1 at 3.42, 2 at 3.43 and 4 at 3.76 Å) and 6 Ba (2 at 4.08 and 4 at 4.16 Å)", "Ba3": "5 Zn (1 at 3.42 and 4 at 3.76 Å), 2 Ga at 3.44 Å and 6 Ba (2 at 4.07 and 4 at 4.16 Å)", "Ba4": "6 Zn (2 at 3.43 and 4 at 3.76 Å), 1 Ga at 3.43 Å and 6 Ba (2 at 4.08 and 4 at 4.19 Å)", "Zn1 and Zn3": "2 Zn at 2.47 Å (138° apart) and 7 Ba at 3.42 to 3.76 Å", "Zn2": "2 Ga at 2.48 Å (137° apart) and 7 Ba (3 at 3.42 and 4 at 3.76 Å)", "Ga": "2 Zn at 2.48 Å (137° apart) and 7 Ba (1 at 3.43, 2 at 3.44 and 4 at 3.75 Å)"}, "lowest_mixture_of_other_formulas": [{"formula": "Ba2Zn3", "space_group": "Immm", "share_of_atoms": 0.491, "formation_energy_eV_per_atom": -0.215, "structure_is_from": "Alexandria"}, {"formula": "Ba8Ga7", "space_group": "P2_13", "share_of_atoms": 0.268, "formation_energy_eV_per_atom": -0.468, "structure_is_from": "the Materials Project"}, {"formula": "Ba2Zn", "space_group": "I4/mmm", "share_of_atoms": 0.241, "formation_energy_eV_per_atom": -0.149, "structure_is_from": "the Materials Project"}], "energy_above_that_mixture_meV_per_atom": 3}, "notes_on_the_results": {"notes": ["The relaxed crystal is itself among the listed phases, one from Alexandria.", "No lower state came from starting with parallel or opposed spins. The first, coarse run had moments, which died in the relaxation."]}, "run_times": {"relaxation_and_ground_state": ["The learned potential PET-MAD, first guess at the structure, which DFT may not use (8 atoms): 9 s on 4 vCPUs (Intel Xeon).", "r²SCAN single point, 10 runs (8 atoms): from 17 s (120 k-points, light settings) to 65 s (120 k-points, spin-polarised, light settings) on 4 vCPUs (AMD EPYC), summing to 6.6 min.", "r²SCAN single point, 2 runs (16 atoms, spin-polarised, light settings): 31 s (60 k-points) and 38 s (72 k-points) on 16 vCPUs (AMD EPYC).", "r²SCAN relaxation, 2 runs (8 atoms, 144 k-points, spin-polarised, 6 steps): 45 to 60 s each on 16 vCPUs (AMD EPYC).", "r²SCAN single point with band energies (8 atoms, 168 k-points, bands at 158 k-points): 15 s on 16 vCPUs (AMD EPYC).", "Together these used 77 vCPU-minutes."]}}